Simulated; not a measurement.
{"formula": "NaBF4", "space_group": "Cmcm", "property": "relaxed structure and formation energy", "method": {"name": "r²SCAN", "program": "dft", "known_error": "On oxides and halides in our tests, it missed measured formation enthalpies by 0.07 eV per atom and volumes by 1% on average. Its competing phases and elements may have used one too. Put on one zero, their energies agreed within 0.13 meV per atom in nine of ten, but about one magnetic run in fifty ended in another state."}, "notes": ["A learned potential took the relaxation's first steps, and DFT finished it. No distortion of lower symmetry was looked for, except any that an order of spins or orbitals brings, so the crystal may be unstable against one.", "The hull is built from a list of measured and predicted phases of these elements, in the same method. Most of those were relaxed by a learned potential and then loosely by DFT, which in a few left the potential's cell as it was.", "A label such as F1 counts that element's sites, in the structure's order.", "The formation energy is relative to bcc Na, α-rhombohedral B and F₂ molecules.", "The gap of a halide in r²SCAN is typically 25 to 35% too narrow, by our tests."], "values": {"formation_energy_eV_per_atom": -3.178, "energy_above_hull_meV_per_atom": 0, "cohesive_energy_eV_per_atom": 4.98, "band_gap_eV": 9.11, "gap_is_direct": false, "least_direct_gap_eV": 9.38, "density_g_per_cm3": 2.62, "volume_Å3_per_atom": 11.62, "magnetic_order": "none", "dimensions_of_bonding": 3, "is_polar": false, "nearest_neighbours_Å": {"B–F": 1.4, "Na–F": 2.28}, "neighbours": {"Na": "8 F at 2.28 to 2.52 Å", "B": "4 F at 1.40 Å", "F1": "1 B at 1.40 Å and 2 Na at 2.28 and 2.47 Å", "F2": "1 B at 1.40 Å and 2 Na at 2.39 and 2.52 Å"}, "shortest_distances_of_other_pairs_Å": {"Na–Na": 3.83}, "lowest_mixture_of_other_formulas": [{"formula": "BF3", "space_group": "P2_1/c", "share_of_atoms": 0.667, "formation_energy_eV_per_atom": -2.998, "structure_is_from": "the Materials Project"}, {"formula": "NaF", "space_group": "Fm-3m", "share_of_atoms": 0.333, "formation_energy_eV_per_atom": -2.951, "structure_is_from": "the Materials Project"}], "energy_above_that_mixture_meV_per_atom": -196}, "measured": ["Measured at an unlisted temperature: a = 6.837 Å, b = 6.262 Å and c = 6.792 Å (Brunton, Acta Crystallographica B, 1968; COD 9007507). The relaxed volume is 4.1% smaller. In the measured cell, the relaxed fractional coordinates put every atom within 0.09 Å of its measured place.", "The measured enthalpy of formation is −3.184 eV per atom, at 298 K, by reaction calorimetry, taken here to be of the form with space group Cmcm (Gross et al., Transactions of the Faraday Society, 1968).", "The measured heat capacity is 20.05 J/(K·mol of atoms), at 298 K (quoted by the CRC Handbook of Chemistry and Physics, 2000).", "The measured standard entropy is 24.22 J/(K·mol of atoms), at 298 K (quoted by the CRC Handbook of Chemistry and Physics, 2000).", "The measured linear thermal expansion is 84.3 × 10⁻⁶/K, from 293 to 513 K, by synchrotron x-ray diffraction, on a powder (Konar et al., Chemistry of Materials, 2024). Expansion usually quickens as a crystal warms, so a value that takes in higher temperatures tends to lie above the one at 300 K.", "A measured enthalpy of formation is usually for about 298 K, and from the elements in their standard states. It includes zero-point motion and the heat that the compound and its elements take up from 0 K, which a calculated formation energy leaves out.", "Measured: density 2.47 g/cm³ (293.15 K).", "Measured: density 2.47 g/cm³ (orthorhombic, 293 K).", "Measured: formation enthalpy -1774 kJ/mol (single crystal, 298 K).", "Measured: formation enthalpy -1844.7 kJ/mol (298 K).", "Measured: formation enthalpy -1844.7 kJ/mol, or -3.1865 eV/atom (298 K).", "Measured: volume 12.11 Å³/atom (diffraction)."], "structure": {"cell": {"a": 6.772, "b": 6.082, "c": 6.77}, "sites": [["Na", "4c", 0, 0.1481, 0.25], ["B", "4c", 0, 0.6515, 0.25], ["F", "8f", 0, 0.213, 0.5824], ["F", "8g", 0.1679, 0.5174, 0.25]], "relaxed_in": "r²SCAN", "before_relaxation": {"source": "a measured one from the Crystallography Open Database", "space_group": "Cmcm", "cell": {"a": 6.837, "b": 6.262, "c": 6.792}, "sites": [["Na", "4c", 0, 0.1552, 0.25], ["B", "4c", 0, 0.6608, 0.25], ["F", "8f", 0, 0.208, 0.5846], ["F", "8g", 0.1644, 0.5312, 0.25]]}}, "notes_on_the_results": {"notes": ["Through its 8 F, Na shares edges with 2 Na and 2 B, and corners with 4 Na and 4 B. Through its 4 F, B shares edges with 2 Na, and corners with 4 Na.", "Another structure of this formula, one built by analogy with a form of KBF₄, in space group Pnma, lies 12 meV per atom above the crystal.", "The relaxed crystal is itself among the listed phases, one from the Materials Project, and the Materials Project or the COD lists a sample in its space group.", "No moments survive from a start with parallel spins.", "The band gap is indirect, from the zone-boundary point k = (1, 0, 0) to Γ. The least direct gap lies at Γ. Here k is in the reciprocal axes of the conventional cell."]}, "run_times": {"relaxation_and_ground_state": ["r²SCAN single point, 2 runs (12 atoms): 7 s (72 k-points, spin-polarised) and 12 s (256 k-points) on 4 vCPUs (AMD EPYC).", "r²SCAN relaxation (12 atoms, 72 k-points, 6 steps): 10 s on 4 vCPUs (AMD EPYC).", "r²SCAN single point with band energies, 2 runs (12 atoms, 72 k-points): 6 s (bands at 16 k-points) and 12 s (bands at 100 k-points) on 4 vCPUs (AMD EPYC).", "Together these used 3.1 vCPU-minutes."]}}